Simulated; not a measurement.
{"formula": "ZrZnIn2", "space_group": "P4/mmm", "property": "optical response and colour of a metal", "method": {"name": "r²SCAN", "program": "dft", "known_error": "In our tests on 21 metals, its reflectance near 633 nm missed the measured one by 4 percentage points in the median, but by 19 to 28 in copper, TiN and AuAl₂, and in an earlier test by 38 in VN."}, "notes": ["The spectrum is that of independent particles, without local fields or spin–orbit coupling. The free electrons' damping isn't calculated, but taken as 0.1 eV. The transitions between bands are smeared by 0.1 eV, and their lifetimes, which would smooth peaks and dips, are left out.", "A reflectance is a flat surface's at normal incidence, and the colour is that of its mirror reflection in daylight. They and ε are means over polarisations. The film is free-standing and has that mean ε, and the sunlight is AM1.5G. The sphere is far smaller than the wavelength, and a value for a range is a mean over photon energy.", "The lowest plasmon is taken as the first energy at which ε₁ rises through zero with an ε₂ under 2, or under 5 if that zero is sharp. The strongest peak of energy loss can lie far higher. Over 8 eV ε₁ often grazes zero, so the plasmon can be many eV wide, and another zero could have counted. Its energy hasn't been tested against measurement."], "values": {"unscreened_plasma_energy_of_free_electrons_eV": 5.27, "polarisation_of_plasmon_and_onset": "none, as they are those of the mean ε", "lowest_plasmon_eV": 13.2, "interband_onset_eV": null, "reflectance_percent": {"450 nm": 61, "550 nm": 57, "633 nm": 56, "650 nm": 55}, "permittivity_at_633_nm": {"ε1": 14, "ε2": 30}, "interband_ε2": {"0.5 eV": 7.0, "0.75 eV": 12, "1 eV": 12, "1.25 eV": 13, "1.5 eV": 13, "2 eV": 29, "3 eV": 16, "5 eV": 14}, "colour_CIELAB": {"L*": 80, "a*": 0, "b*": -3, "C*": 3}, "sunlight_absorbed_by_an_opaque_piece_percent": 45, "daylight_through_a_10_nm_film_percent": 14, "width_of_hyperbolic_range_eV": 0.0, "absorption_of_a_small_sphere_in_water_um2_per_um3": {"400 to 700 nm": 10, "700 to 1350 nm": 5.7}, "mean_interband_ε2_from_800_to_2500_nm": 12}, "structure": {"cell": {"a": 4.32, "c": 4.285}, "sites": [["Zr", "1a", 0, 0, 0], ["Zn", "1c", 0.5, 0.5, 0], ["In", "2e", 0, 0.5, 0.5]], "relaxed_in": "r²SCAN", "starting_structure": "a calculated one from the Alexandria database"}, "ground_state": {"method": "r²SCAN", "program": "dft", "energy_above_hull_meV_per_atom": 7, "magnetic_order": "none"}, "notes_on_the_results": {"notes": ["The mean ε₁ first rises through zero at 1.06 eV, but with an ε₂ of 15 that is too damped to count as a plasmon. The lowest zero that is sharp, or has little loss, is the plasmon at 13.20 eV.", "Up to 8 eV, the mean ε₂ of the transitions between bands has a local peak of 29 at 2.1 eV. It is already over 1 at 0.3 eV, the lowest energy that is looked at, so no onset is given. A clear window, in which it stays under 1 just above the plasmon, is looked for only where the plasmon lies under 5 eV.", "Between 0.5 and 5 eV, a small sphere of it in water absorbs with its most prominent peak at 1.05 eV, where its cross-section for each volume is 7.2 μm² per μm³ and ε is −1.1 + 14i for the polarisation that absorbs most. By 5 eV that cross-section has risen further, to 39. The sphere's plasmon needs ε₁ near −3.5 and a small ε₂.", "From 3.67 eV to 4.04 eV, ε₁ is negative for one polarisation and positive for another. But to count as hyperbolic it has to be larger in size than ε₂ in both, and no such range is 0.05 eV wide. Within that stretch it comes nearest at 3.89 eV, where ε is 0.61 + 14i across c and −0.60 + 13i along c."]}, "run_times": {"this_property": ["r²SCAN single point with independent-particle optics (4 atoms, 686 k-points, 55 bands, k·p interpolation between the k-points): 29 s on 4 vCPUs (AMD EPYC)."]}}